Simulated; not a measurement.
{"formula": "LaCuO2", "space_group": "R-3m", "property": "relaxed structure and ground state", "method": {"name": "r²SCAN+rVV10", "program": "dft", "in_general": "The crystal is relaxed with density functional theory in a plane-wave PAW code, using r²SCAN+rVV10, with spin. That is r²SCAN, a meta-GGA functional, with the nonlocal rVV10 term for dispersion forces. DFT starts from a learned potential's guess (PET-MAD or PET-OMat) where that lies near the starting structure, and from the starting structure too where the guess goes far. A few collinear magnetic orders are tried wherever a moment survives, and the relaxation keeps the starting symmetry unless such an order lowers it. All this is at 0 K, for perfectly ordered crystals, without zero-point energy, spin–orbit coupling or a Hubbard U.", "caveats": ["r²SCAN binds monovalent Cu in oxides too weakly against divalent Cu and the metal, by about 0.1 eV for each Cu atom in our test against measurement. So it makes Cu₂O unstable against CuO and Cu, though the real one is stable."]}, "notes": ["r²SCAN binds monovalent Cu in oxides too weakly against divalent Cu and the metal, by about 0.1 eV for each Cu atom in our test against measurement. So it makes Cu₂O unstable against CuO and Cu, though the real one is stable."], "values": {"volume_Å3_per_atom": 17.92, "density_g_per_cm3": 5.43, "formation_energy_eV_per_atom": -2.505, "cohesive_energy_eV_per_atom": 6.02, "band_gap_eV": 2.69, "least_direct_gap_eV": 2.69, "magnetic_order": "none"}, "structure": {"cell": {"a": 3.839, "c": 16.845}, "sites": [["La", "3a", 0, 0, 0], ["Cu", "3b", 0, 0, 0.5], ["O", "6c", 0, 0, 0.3937]], "relaxed_in": "r²SCAN+rVV10", "starting_structure": "a measured one from the Crystallography Open Database", "before_relaxation": {"space_group": "R-3m", "cell": {"a": 3.83, "c": 17.1}, "sites": [["La", "3a", 0, 0, 0], ["Cu", "3b", 0, 0, 0.5], ["O", "6c", 0, 0, 0.392]]}}, "measured": ["Measured at an unlisted temperature: a = 3.830 Å and c = 17.100 Å (Haas and Kordes, Zeitschrift für Kristallographie 129, 259, 1969; COD 9008169). The relaxed volume is 1.0% smaller. In the measured cell, the relaxed fractional coordinates put every atom within 0.03 Å of its measured place."], "notes_on_the_results": {"notes": ["Relaxed LaCuO₂: space group R-3m, 4 atoms in the primitive cell, 17.92 Å³ per atom, 5.43 g/cm³", "Neighbours: La has 6 O at 2.44 Å. Cu has 2 O at 1.79 Å (180° apart). O has 1 Cu at 1.79 Å and 3 La at 2.44 Å. The shortest La–Cu distance is 3.58 Å, La–La 3.84 Å and Cu–Cu 3.84 Å.", "Formation energy: −2.505 eV per atom, from double hcp La (space group P6_3/mmc), fcc Cu (space group Fm-3m) and O₂ molecules.", "Magnetism: no moments survive from a start with parallel spins.", "Band gap (r²SCAN+rVV10): 2.69 eV, direct, at the zone-boundary point k = (0.5, 0, 0.5). The valence bands are as high at the zone-boundary point k = (0, 0, 1.5), to within 0.01 eV. Here k is in the reciprocal axes of the conventional cell."]}, "run_times": {"this_calculation": ["r²SCAN+rVV10 single point, 2 runs (4 atoms): 5 s (196 k-points, spin-polarised) and 5 s (675 k-points) on 4 vCPUs (AMD EPYC).", "r²SCAN+rVV10 relaxation (4 atoms, 196 k-points, 4 steps): 5 s on 4 vCPUs (AMD EPYC).", "r²SCAN+rVV10 single point with band energies, 2 runs (4 atoms, 196 k-points): 4 s (bands at 99 k-points) and 4 s (bands at 8 k-points) on 4 vCPUs (AMD EPYC).", "Together these used 92 vCPU-seconds."]}}